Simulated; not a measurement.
{"formula": "La2Ni5Ir5", "space_group": "Pmmm", "property": "orbital make-up of the electronic states", "method": {"name": "r²SCAN, with Löwdin's projections of the states", "program": "our DFT code", "known_error": "In our tests on 61 crystals, our DFT code and VASP agreed within 0.05 eV on a centre and 1 point on a share nine times in ten, but another choice of orbitals often changes a share by 10 to 60% of itself, and typically moves a centre by 0.1 eV, or by 0.3 for an early metal's d and 0.7 for a metal's p."}, "notes": ["Our DFT code projects the states on free atoms' orbitals, made orthogonal by Löwdin's method, and our own script averages over energy, so counts and shares are approximate.", "A shell's centre is the mean energy of the middle 80% of its filled states, over all its element's atoms, and its marks are the means around their 10% and 90% points. Its count includes its share of the bonds, so a formally empty shell has one too.", "Energies are from the Fermi level, and states are counted down to −12 eV, or −17 for La 5d. A shell may have gaps between its marks, so its centre is a mean and needn't be a level. Weight in a distant band can pull a mark far out, and the centre too.", "Densities of states are of both spins, and are converged to about 5%, except beside narrow peaks and in dips. Those at the Fermi level are averaged over about 0.1 eV, so beside a steep edge they take in its tail.", "The rest of the states lies in shells that aren't named, such as most elements' outer s, or in no orbital, as between the atoms. Most metals' empty p shells aren't projected on, so their neighbours' counts and shares take in part of that weight.", "The d shell of La is wide enough to take in part of the neighbours' states, so its weight in the filled states and at the Fermi level can be too high.", "The f shell of La is empty in the free atom, so its count is mixed in from other states, and its weight in the filled states and at the Fermi level depends much on the projection.", "These states are calculated without spin–orbit coupling, which would split Ir 5d."], "values": {"filled_shells": {"La 5d": {"electrons_per_atom": 2.3, "centre_eV": -2.97, "lower_mark_eV": -5.6, "upper_mark_eV": -0.8}, "La 4f": {"electrons_per_atom": 0.2, "centre_eV": -1.85, "lower_mark_eV": -4.3, "upper_mark_eV": -0.3}, "Ni 3d": {"electrons_per_atom": 8.8, "centre_eV": -1.82, "lower_mark_eV": -3.8, "upper_mark_eV": -0.6}, "Ir 5d": {"electrons_per_atom": 7.9, "centre_eV": -3.03, "lower_mark_eV": -5.3, "upper_mark_eV": -0.6}}, "states_at_the_fermi_level_per_eV_per_atom": 0.8, "mean_states_per_eV_per_atom_in_ranges_from_the_fermi_level": {"−1.5 to 0 eV": 1.79, "−0.3 to 0 eV": 0.94, "0 to 0.3 eV": 0.76, "0 to 1.5 eV": 0.63}, "shares_at_the_fermi_level_percent": {"Ir 5d": 44, "Ni 3d": 41, "La 5d": 4, "La 4f": 1, "the rest": 9}, "states_at_the_fermi_level_per_eV_per_atom_of_its_element": {"La 5d": 0.18, "La 4f": 0.07, "Ni 3d": 0.8, "Ir 5d": 0.86}}, "structure": {"cell": {"a": 4.022, "b": 5.273, "c": 8.944}, "sites": [["La", "1a", 0, 0, 0], ["La", "1g", 0, 0.5, 0.5], ["Ni", "1d", 0.5, 0, 0.5], ["Ni", "2q", 0, 0, 0.3442], ["Ni", "2r", 0, 0.5, 0.1684], ["Ir", "1f", 0.5, 0.5, 0], ["Ir", "4v", 0.5, 0.2458, 0.2534]], "relaxed_in": "r²SCAN", "starting_structure": "a calculated one from the Alexandria database"}, "ground_state": {"method": "r²SCAN", "program": "our DFT code", "energy_above_hull_meV_per_atom": 1, "magnetic_order": "none"}, "notes_on_the_results": {"notes": ["Within 1.5 eV of the Fermi level the density of states, per eV and atom and averaged over about 0.1 eV, is highest (2.83) at −1.05 eV. It stays above half of that from −2.53 to −0.48 eV, which reaches beyond those 1.5 eV. Within 1.5 eV of the Fermi level it is lowest (0.35) at the upper end of that range."]}, "run_times": {"this_property": ["Our DFT code, r²SCAN single point with density of states (12 atoms, 252 k-points, 1,664-point k-mesh for the density of states): 47 s on 16 vCPUs (AMD EPYC)."]}}